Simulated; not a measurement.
{"formula": "GaCr3N2", "space_group": "Cmcm", "property": "band gap", "method": {"name": "HSE06, without phonons or spin–orbit coupling", "program": "dft", "known_error": "In our tests HSE06 left no gap in two magnets that are measured to have one of about 1 eV or more."}, "notes": ["The calculation keeps the crystal's symmetry, so it could miss a gap that needs orbitals or charges to order, or atoms to pair.", "The remaining notes are on the crystal's structure and ground state.", "r²SCAN can give a metal moments that are too large, or that the real one lacks, and can choose the wrong order."], "structure": {"cell": {"a": 2.966, "b": 4.883, "c": 17.837}, "sites": [["Ga", "4c", 0, 0.022, 0.25], ["Cr", "4a", 0, 0, 0], ["Cr", "8f", 0, 0.3095, 0.633], ["N", "8f", 0, 0.3426, 0.069]], "relaxed_in": "r²SCAN", "starting_structure": "a calculated one from the Open Quantum Materials Database"}, "values": {"band_gap_eV": 0.0}, "ground_state": {"method": "r²SCAN", "program": "dft", "energy_above_hull_meV_per_atom": 22, "band_gap_eV": 0.0, "magnetic_order": "antiferromagnetic"}, "notes_on_the_results": {"notes": ["The remaining notes are on the crystal's structure and ground state.", "The crystal's relaxation began in space group P6_3/mmc with 12 atoms in the primitive cell, and didn't keep that symmetry."]}, "run_times": {"this_property": ["HSE06 single point with band energies, 2 runs (24 atoms, 70 k-points, bands at 11 k-points, spin-polarised): 72 to 88 s each on 16 vCPUs (AMD EPYC).", "PBEsol+U single point, 6 runs (24 atoms, 15 k-points, spin-polarised): 11 to 20 s each on 4 vCPUs (AMD EPYC), summing to 85 s.", "PBEsol+U search for the lowest filling of the orbitals (24 atoms, 15 k-points, spin-polarised, light settings): 11 s on 4 vCPUs (AMD EPYC).", "Together these used 49 vCPU-minutes."]}}